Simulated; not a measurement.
{"material": "amorphous InGaZnO₄", "defect": "Te in place of Ga", "method": "These results are calculated by density functional theory, in the hybrid HSE06 unless a key names another functional. The film is modelled by 6 periodic cells, with no surface, which were chosen from 8 for a low energy and a wide gap. First the learned potential PET-MAD-S 1.6 quenched them from the melt at about 60 K/ps, with springs to keep hot anions from pairing. r²SCAN then aged each by keeping whichever of over 100 local disturbances lowered it, and r²SCAN+rVV10 relaxed it to zero stress. Plain r²SCAN then relaxed its atoms once more. Each site is a random Ga atom of a cell. The film only relaxes about the defect, and isn't melted or annealed with it, so an impurity that was there during growth may be bonded otherwise. Our plane-wave PAW DFT code relaxed each charge at fixed volume and spin, first in r²SCAN (500 eV) from distorted starts and from the neighbouring charges' structures, and then in HSE06 (450 eV) from the best of those, at the k-point (¼, ¼, ¼), with Γ too for the band edges. Spin–orbit coupling and zero-point motion are left out. Charged cells have Kumagai and Oba's correction, and vertical levels that of Gake et al., both in our own code, with the film's dielectric constants from perturbation theory in r²SCAN, at Γ in one to three of its cells.", "known_error": "In our tests, mostly on vacancies, H and main-group guests in oxides and nitrides, a site's thermodynamic level in HSE06 moved by 0.05 eV in VASP at the same structures (root mean square), by 0.2 in a cell four times as large, and by 0.2 with 60% more starts, which moved a mean of six sites by 0.1. Most hardly moved, and a few by 1 eV or more. Those starts moved HSE06's vertical levels by 0.4 eV, and formation energies in both HSE06 and r²SCAN by 0.2, apart from two sites in Si₃N₄. Where we compared them, HSE06's gaps of such cells lay from about 1.5 eV under measured ones (SiO₂ and AlN) to about 1 over (Nb₂O₅), so whether a level near an edge is in a real film's gap isn't settled.", "check_against_measurements": "In HSE06, eleven vertical levels in amorphous oxides were 0.9 eV from measured absorption, photoemission and detrapping energies (root mean square), which misses our bar of 0.6, though an absorption also has the attraction that these leave out. The error in a change was 1.2 eV, against 2.1 for predicting none. HSE06's thermodynamic levels in two silicate glasses failed against redox potentials in melts: under 80% of pairs were in order, and changes were worse than predicting none. A melt compensates each charge and these cells don't, and the errors follow the defect's charge, by about 1 eV for each unit.", "definitions": "A level is the Fermi level at which two relaxed charges are equal in energy, whatever barrier lies between them. A vertical level keeps the atoms of its first charge, and has no attraction between electron and hole. Each method's edges are its own highest filled and lowest empty levels of the same cell with nothing added. They can be tail states, and they and the film's own traps can lie on the miscoordinated atoms that a fast quench leaves. U is the level at which a charge gains an electron less that at which it loses one. It is given only at sites where every carrier is on or beside the defect, and the spin on the Te changes in both steps with no bond between anions made or broken, so its mean needn't be the difference of the mean levels. A carrier counts as spread if under about half of it lies in a sphere of 15 atoms' volume. So small a cell can't hold a shallow, hydrogen-like state. A state with no unpaired electron is spin-restricted. Each method has its own state of each charge, which is the lowest that it found, except that one with a spread carrier has to be 0.7 eV lower to count, and one with a carrier trapped elsewhere 0.5 eV. Charges that weren't tried can be lower, as the film itself can trap further carriers. A bond is any contact within 0.45 Å of the covalent radii's sum that no third atom bridges at over 80°. Formation energies have the Fermi level at the method's own valence edge, and exchange atoms with trigonal Te and α-Ga. They leave out what the glass itself gained, where undoing the defect shows a gain. If the Te held all the change, its formal valence would be the charge plus 3. An atom's spin or share is that in its Voronoi cell.", "charges_tried": ["+3", "+2", "+1", "0"], "site": "2 of 6", "place_angstrom": [10.68, 6.8, 5.81], "bonds_of_the_Ga_that_was_there_in_r2scan": "O at 1.84, O at 1.84, O at 1.84, O at 1.87 Å", "the_host_cells_atoms_by_number_of_bonds_in_r2scan": {"Ga": {"4": 6, "5": 8, "6": 1}, "In": {"5": 10, "6": 5}, "O": {"3": 24, "4": 36}, "Zn": {"4": 9, "5": 6}}, "structure_before_relaxing_made_from_the_r2scan_host": {"lattice_angstrom": [[10.762, 0.066, 0.097], [0.063, 10.805, 0.177], [0.095, 0.18, 10.939]], "positions_angstrom": {"Ga1": [2.59, 1.94, 9.95], "Ga2": [9.46, 5.18, 1.3], "Ga3": [8.39, 5.13, 3.94], "Ga4": [1.26, 4.55, 8.1], "Ga5": [6.29, 9.72, 11.12], "Ga6": [4.01, 0.73, 1.12], "Ga7": [6.74, 2.55, 2.58], "Ga8": [8.2, 8.57, 4.91], "Ga9": [0.87, 7.82, 10.65], "Ga10": [3.27, 10.95, 4.59], "Ga11": [10.82, 9.31, 8.26], "Ga12": [5.03, 8.96, 6.16], "Ga13": [10.84, 10.17, 5.41], "Ga14": [7.65, 3.0, 7.92], "In15": [9.28, 6.02, 9.02], "In16": [0.11, 2.49, 3.29], "In17": [4.53, 4.32, 8.61], "In18": [1.58, 4.73, 0.12], "In19": [3.79, 6.86, 1.08], "In20": [5.02, 1.25, 7.4], "In21": [2.47, 7.81, 7.76], "In22": [6.45, 4.66, 0.59], "In23": [7.12, 6.26, 6.6], "In24": [5.58, 7.35, 9.18], "In25": [9.94, 1.98, 0.24], "In26": [10.5, 1.49, 8.12], "In27": [7.66, 9.73, 8.04], "In28": [9.11, 10.71, 2.88], "In29": [1.54, -0.77, 1.87], "O30": [0.79, 1.58, 9.8], "O31": [6.65, 2.2, 6.33], "O32": [8.01, 4.81, 7.81], "O33": [10.56, 5.55, 7.14], "O34": [3.7, 5.92, 4.23], "O35": [1.93, 3.27, 3.97], "O36": [2.5, 5.78, 7.56], "O37": [8.74, 2.41, 9.47], "O38": [5.19, 3.3, 3.35], "O39": [0.21, 6.23, 1.0], "O40": [3.24, 0.99, 2.78], "O41": [0.17, 4.73, 9.59], "O42": [0.91, 6.65, 4.17], "O43": [9.47, 10.35, 9.03], "O44": [1.7, 10.01, 4.28], "O45": [2.45, 6.85, 10.43], "O46": [6.78, 5.02, 4.88], "O47": [5.78, 6.3, 1.88], "O48": [5.98, 2.78, 8.81], "O49": [10.55, 3.63, 1.44], "O50": [3.52, 1.16, 5.84], "O51": [9.92, 0.97, 4.46], "O52": [4.34, 8.73, 8.19], "O53": [4.11, 3.74, 6.53], "O54": [4.89, 8.53, 10.82], "O55": [5.25, 6.01, 7.52], "O56": [10.02, 9.07, 4.0], "O57": [6.51, 7.97, 5.59], "O58": [0.98, 3.03, 7.03], "O59": [4.65, 9.75, 4.46], "O60": [8.87, 6.41, 2.65], "O61": [7.66, 8.47, 0.38], "O62": [3.41, 2.37, 0.53], "O63": [7.3, 1.08, 3.52], "O64": [8.87, 6.82, 5.34], "O65": [8.54, 0.46, 0.73], "O66": [9.07, 2.29, 6.86], "O67": [7.85, 4.05, 2.41], "O68": [2.81, 10.54, 0.41], "O69": [7.53, 7.61, 8.38], "O70": [5.66, 10.69, 1.51], "O71": [9.84, 4.11, 4.41], "O72": [6.04, 10.35, 6.89], "O73": [6.3, 2.59, 0.79], "O74": [10.92, 0.94, 1.97], "O75": [0.5, 8.24, 6.59], "O76": [1.64, 9.1, 9.21], "O77": [10.29, 7.79, 9.43], "O78": [2.63, 3.78, 9.35], "O79": [3.59, 0.92, 8.82], "O80": [8.37, 5.52, 10.86], "O81": [0.57, 10.71, 7.01], "O82": [2.87, 4.91, 1.76], "O83": [3.44, 7.96, 5.93], "O84": [5.09, 5.59, 10.27], "O85": [6.61, 10.75, 9.64], "O86": [8.71, 9.92, 6.14], "O87": [10.83, 8.96, 1.07], "O88": [7.55, 9.1, 3.23], "O89": [2.63, 8.15, 2.28], "Zn90": [9.31, 9.74, 10.92], "Zn91": [3.38, 3.04, 2.48], "Zn92": [2.5, 2.79, 5.85], "Zn93": [7.36, 7.53, 2.01], "Zn94": [2.01, 5.19, 3.55], "Zn95": [7.1, 1.61, 10.35], "Zn96": [2.75, 7.88, 4.16], "Zn97": [6.07, 10.35, 3.41], "Zn98": [5.56, 3.35, 5.28], "Zn99": [5.35, 5.39, 3.52], "Zn100": [10.04, 3.86, 6.28], "Zn101": [10.63, 7.55, 2.73], "Zn102": [8.13, 1.13, 5.47], "Zn103": [3.49, 9.87, 9.66], "Zn104": [3.84, 5.79, 6.11], "Te105": [10.68, 6.8, 5.81]}}, "gap_in_hse06_ev": 2.61, "gap_in_r2scan_ev": 1.39, "levels": [{"charges": "+3/+2", "above_valence_edge_in_hse06_ev": 2.1, "below_conduction_edge_in_hse06_ev": 0.51, "above_valence_edge_in_r2scan_ev": 0.9}, {"charges": "+2/+1", "above_valence_edge_in_hse06_ev": 1.05, "below_conduction_edge_in_hse06_ev": 1.56, "above_valence_edge_in_r2scan_ev": 0.28}, {"charges": "+1/0", "above_valence_edge_in_hse06_ev": null, "below_conduction_edge_in_hse06_ev": null, "notes_on_hse06": ["Here there is no value, as a carrier is spread over the cell at charge 0."]}, {"charges": "+3/+1", "above_valence_edge_in_hse06_ev": 1.58, "below_conduction_edge_in_hse06_ev": 1.04, "above_valence_edge_in_r2scan_ev": 0.59}], "vertical_levels": [{"from_charge": "+2", "to_charge": "+3", "above_valence_edge_in_hse06_ev": -0.26, "below_conduction_edge_in_hse06_ev": 2.87, "notes_on_hse06": ["Here it lies within the valence band."]}, {"from_charge": "+2", "to_charge": "+1", "above_valence_edge_in_hse06_ev": 2.14, "below_conduction_edge_in_hse06_ev": 0.48}, {"from_charge": "+1", "to_charge": "+2", "above_valence_edge_in_hse06_ev": 0.02, "below_conduction_edge_in_hse06_ev": 2.59}], "u_by_charge_in_hse06_ev": {"+2": -1.05}, "states_in_hse06": [{"charge": "+3", "unpaired_electrons": 0, "lowest_of_the_charges_tried_at_fermi_levels": "below 1.58 eV", "formation_energy_in_r2scan_ev": 0.99, "correction_included_in_hse06_ev": 1.36, "bonds_of_the_added_Te": "O at 1.85, O at 1.90, O at 1.90, O at 1.92, O at 1.99, O at 2.05 Å", "unpaired_electrons_tried_in_either_method": [0], "starts": {"HSE06": 1, "r²SCAN": 17}, "largest_force_ev_per_angstrom": 0.027, "relaxed_positions_of_atoms_that_moved_over_0.15_angstrom": {"Ga1": [2.5, 2.12, 9.7], "Ga2": [9.54, 4.99, 1.57], "Ga3": [8.56, 5.28, 4.19], "Ga4": [1.02, 4.4, 8.06], "Ga6": [3.89, 0.84, 1.02], "Ga7": [7.05, 2.71, 2.76], "Ga8": [8.31, 8.7, 4.93], "Ga9": [0.77, 7.64, 10.63], "Ga10": [3.44, 11.08, 4.45], "Ga11": [10.7, 9.15, 8.27], "Ga12": [5.15, 8.98, 5.88], "Ga13": [11.05, 10.44, 5.29], "In15": [9.11, 5.89, 9.26], "In16": [0.95, 2.16, 2.88], "In20": [5.13, 1.04, 7.75], "In23": [6.98, 6.28, 6.75], "In24": [5.42, 7.41, 9.24], "In26": [10.34, 1.35, 8.08], "In29": [1.51, -1.02, 1.77], "O31": [6.51, 2.14, 6.54], "O32": [7.61, 4.85, 8.15], "O33": [10.17, 5.45, 7.41], "O34": [3.81, 6.04, 4.18], "O35": [2.07, 3.43, 4.03], "O36": [1.81, 5.78, 6.8], "O38": [5.43, 3.36, 3.47], "O39": [0.23, 6.06, 1.12], "O40": [3.19, 1.3, 2.71], "O41": [0.11, 4.6, 9.65], "O42": [0.98, 6.78, 4.26], "O44": [1.89, 10.1, 4.19], "O46": [6.97, 5.1, 5.03], "O48": [5.94, 2.72, 8.99], "O49": [10.81, 3.46, 1.42], "O50": [3.81, 1.35, 5.65], "O51": [10.48, 1.38, 4.47], "O52": [4.13, 8.78, 8.43], "O54": [4.94, 8.44, 11.0], "O55": [4.97, 6.14, 7.55], "O56": [10.11, 9.32, 4.08], "O57": [6.62, 7.93, 5.5], "O58": [0.9, 2.89, 6.99], "O59": [4.75, 9.82, 4.23], "O62": [3.3, 2.42, 0.31], "O63": [7.47, 1.11, 3.6], "O64": [9.07, 7.0, 5.51], "O67": [8.47, 3.9, 2.88], "O68": [2.85, 10.4, 0.5], "O69": [7.35, 7.61, 8.44], "O70": [5.62, 10.9, 1.39], "O71": [10.26, 4.81, 4.9], "O73": [6.57, 2.75, 0.99], "O74": [10.98, 0.7, 1.83], "O75": [0.48, 7.99, 6.67], "O76": [1.48, 8.94, 9.19], "O77": [10.13, 7.67, 9.48], "O78": [2.59, 3.94, 9.11], "O79": [3.36, 0.92, 8.67], "O80": [8.43, 5.37, 11.14], "O81": [0.5, 10.55, 6.99], "O83": [3.52, 8.12, 5.93], "O86": [8.59, 10.03, 6.19], "O87": [10.76, 8.79, 1.07], "O89": [2.53, 7.95, 2.29], "Zn91": [3.71, 3.26, 2.53], "Zn94": [2.12, 5.31, 3.48], "Zn96": [2.95, 7.98, 4.13], "Zn97": [6.22, 10.42, 3.18], "Zn98": [5.22, 2.9, 5.34], "Zn99": [5.57, 5.46, 3.72], "Zn100": [10.31, 3.0, 5.61], "Zn102": [7.83, 1.03, 5.61], "Zn103": [3.15, 9.93, 9.65], "Te105": [10.83, 6.39, 5.96]}}, {"charge": "+2", "unpaired_electrons": 1, "carriers": "on or beside the defect", "formation_energy_in_r2scan_ev": 1.89, "correction_included_in_hse06_ev": 0.74, "bonds_of_the_added_Te": "O at 1.83, O at 1.93, O at 1.95, O at 1.98, O at 2.34 Å", "atoms_with_most_spin": [{"atom": "O42", "spin": 0.27, "from_the_added_atom_angstrom": 2.0, "bonds": "Zn at 1.96, Te at 1.98, Zn at 2.02 Å"}, {"atom": "Te105", "spin": 0.26}, {"atom": "O33", "spin": 0.18, "from_the_added_atom_angstrom": 1.9, "bonds": "Te at 1.95, Zn at 2.06, Ga at 2.16, In at 2.21 Å"}], "other_minima": [{"uncorrected_energy_over_this_in_hse06_ev": 0.14, "unpaired_electrons": 1}], "unpaired_electrons_tried_in_either_method": [1], "starts": {"HSE06": 2, "r²SCAN": 21}, "largest_force_ev_per_angstrom": 0.022, "relaxed_positions_of_atoms_that_moved_over_0.15_angstrom": {"Ga2": [9.69, 5.32, 1.25], "Ga3": [8.26, 4.83, 3.75], "Ga4": [1.12, 4.42, 8.12], "Ga6": [4.2, 1.03, 1.02], "Ga7": [6.46, 2.36, 2.69], "Ga11": [10.87, 9.15, 8.23], "Ga13": [10.85, 10.28, 5.26], "Ga14": [7.54, 3.01, 8.22], "In15": [9.14, 6.04, 9.13], "In18": [1.76, 4.62, 0.06], "In21": [2.74, 7.55, 8.08], "In22": [6.65, 4.34, 0.48], "In24": [5.71, 7.23, 9.29], "In25": [9.84, 2.12, 0.27], "In26": [10.73, 1.27, 8.01], "In29": [1.67, -0.6, 1.75], "O30": [0.65, 1.68, 9.77], "O32": [7.67, 4.84, 8.04], "O33": [10.13, 5.31, 7.29], "O34": [3.73, 6.1, 4.16], "O36": [1.89, 5.85, 7.12], "O37": [8.17, 2.96, 10.13], "O38": [5.05, 3.31, 3.46], "O39": [0.4, 6.33, 1.03], "O42": [0.94, 6.79, 4.06], "O44": [1.71, 10.17, 4.18], "O45": [2.57, 6.77, 10.24], "O47": [5.86, 6.15, 1.82], "O48": [5.8, 2.61, 8.81], "O50": [3.62, 1.32, 5.7], "O52": [4.48, 8.71, 8.32], "O53": [4.03, 3.9, 6.49], "O54": [5.0, 8.37, 10.87], "O55": [5.04, 6.1, 7.58], "O59": [4.55, 9.64, 4.52], "O60": [8.92, 6.23, 2.72], "O62": [3.01, 2.56, 0.53], "O63": [7.15, 0.92, 3.55], "O64": [8.96, 6.88, 5.49], "O66": [8.99, 2.17, 7.4], "O67": [7.68, 3.71, 2.34], "O68": [2.96, 10.78, 0.28], "O70": [5.57, 10.53, 1.51], "O71": [9.7, 4.01, 4.5], "O73": [5.77, 2.29, 0.95], "O75": [0.33, 8.07, 6.53], "O78": [2.61, 3.81, 9.16], "O79": [3.35, 0.99, 8.59], "O80": [8.4, 5.71, 11.02], "O81": [0.65, 10.49, 6.9], "O83": [3.38, 7.96, 6.09], "O84": [5.3, 5.37, 10.22], "O87": [10.98, 9.03, 0.99], "Zn93": [7.43, 7.35, 1.96], "Zn94": [2.08, 5.33, 3.45], "Zn95": [7.03, 1.43, 10.59], "Zn96": [3.07, 8.09, 4.14], "Zn97": [5.99, 10.08, 3.36], "Zn100": [9.8, 3.53, 6.31], "Zn101": [10.72, 7.76, 2.64], "Zn102": [7.96, 1.03, 5.53], "Zn103": [3.51, 9.98, 9.54], "Te105": [10.81, 6.48, 5.88]}}, {"charge": "+1", "unpaired_electrons": 0, "carriers": "on or beside the defect", "lowest_of_the_charges_tried_at_fermi_levels": "above 1.58 eV", "formation_energy_in_r2scan_ev": 2.17, "correction_included_in_hse06_ev": 0.24, "bonds_of_the_added_Te": "O at 1.86, O at 1.95, O at 2.06, O at 2.07 Å", "other_minima": [{"uncorrected_energy_over_this_in_hse06_ev": 0.21, "unpaired_electrons": 0}], "unpaired_electrons_tried_in_either_method": [0, 2], "starts": {"HSE06": 2, "r²SCAN": 22}, "largest_force_ev_per_angstrom": 0.037, "relaxed_positions_of_atoms_that_moved_over_0.15_angstrom": {"Ga2": [9.7, 5.33, 1.24], "Ga3": [8.23, 4.81, 3.75], "Ga4": [1.1, 4.44, 8.18], "Ga5": [6.37, 9.6, 11.19], "Ga6": [4.2, 1.04, 1.03], "Ga7": [6.43, 2.35, 2.68], "Ga11": [10.85, 9.1, 8.22], "Ga13": [10.84, 10.25, 5.26], "Ga14": [7.53, 3.0, 8.22], "In15": [9.12, 6.04, 9.12], "In18": [1.84, 4.62, 0.08], "In21": [2.72, 7.56, 8.09], "In22": [6.65, 4.35, 0.47], "In24": [5.69, 7.22, 9.28], "In25": [9.86, 2.15, 0.27], "In26": [10.73, 1.25, 8.0], "In29": [1.69, -0.58, 1.74], "O30": [0.64, 1.64, 9.78], "O32": [7.65, 4.82, 8.01], "O33": [10.17, 5.33, 7.43], "O34": [3.71, 6.09, 4.2], "O35": [1.82, 3.43, 3.94], "O36": [2.03, 5.8, 7.28], "O37": [8.16, 2.98, 10.13], "O38": [5.03, 3.29, 3.46], "O39": [0.41, 6.34, 1.05], "O41": [0.2, 4.66, 9.8], "O42": [1.01, 6.97, 3.99], "O44": [1.71, 10.14, 4.19], "O45": [2.59, 6.8, 10.3], "O47": [5.86, 6.14, 1.83], "O48": [5.79, 2.59, 8.8], "O49": [10.48, 3.68, 1.58], "O50": [3.54, 1.32, 5.7], "O52": [4.46, 8.7, 8.35], "O54": [5.06, 8.35, 10.89], "O55": [5.07, 6.09, 7.56], "O60": [8.91, 6.2, 2.72], "O61": [7.82, 8.5, 0.48], "O62": [2.96, 2.57, 0.57], "O63": [7.16, 0.92, 3.54], "O64": [8.96, 6.88, 5.5], "O66": [8.98, 2.16, 7.41], "O67": [7.64, 3.71, 2.32], "O68": [2.98, 10.81, 0.26], "O70": [5.58, 10.53, 1.52], "O71": [9.58, 3.91, 4.55], "O73": [5.75, 2.29, 0.93], "O75": [0.34, 7.99, 6.54], "O78": [2.63, 3.78, 9.18], "O79": [3.33, 1.0, 8.57], "O80": [8.41, 5.72, 11.02], "O81": [0.64, 10.46, 6.9], "O82": [2.96, 5.04, 1.76], "O83": [3.36, 7.98, 6.1], "O84": [5.3, 5.35, 10.21], "O87": [11.0, 9.05, 1.0], "O88": [7.54, 8.95, 3.26], "O89": [2.81, 8.36, 2.22], "Zn91": [3.24, 3.08, 2.55], "Zn93": [7.44, 7.34, 1.97], "Zn94": [2.03, 5.39, 3.45], "Zn95": [7.04, 1.44, 10.59], "Zn96": [2.89, 8.08, 4.17], "Zn97": [5.98, 10.07, 3.36], "Zn100": [9.78, 3.62, 6.41], "Zn101": [10.73, 7.79, 2.63], "Zn102": [8.0, 1.05, 5.54], "Zn103": [3.5, 10.0, 9.51], "Zn104": [3.7, 5.84, 6.08], "Te105": [10.83, 6.41, 5.81]}}, {"charge": "0", "unpaired_electrons": 1, "carriers": "some spread over the cell", "bonds_of_the_added_Te": "O at 1.86, O at 1.96, O at 2.06, O at 2.08 Å", "atoms_with_most_spin": [{"atom": "In25", "spin": 0.03, "from_the_added_atom_angstrom": 6.8, "bonds": "O at 2.07, O at 2.12, O at 2.15, O at 2.20, O at 2.33 Å"}], "other_minima": [{"uncorrected_energy_over_this_in_hse06_ev": 0.21, "unpaired_electrons": 1}], "unpaired_electrons_tried_in_either_method": [1], "starts": {"HSE06": 3, "r²SCAN": 19}, "largest_force_ev_per_angstrom": 0.027, "relaxed_positions_of_atoms_that_moved_over_0.15_angstrom": {"Ga2": [9.71, 5.33, 1.24], "Ga3": [8.23, 4.82, 3.75], "Ga4": [1.1, 4.43, 8.17], "Ga6": [4.2, 1.03, 1.04], "Ga7": [6.44, 2.35, 2.69], "Ga11": [10.86, 9.1, 8.22], "Ga13": [10.84, 10.26, 5.26], "Ga14": [7.52, 3.0, 8.22], "In15": [9.13, 6.03, 9.12], "In18": [1.82, 4.61, 0.09], "In21": [2.72, 7.55, 8.08], "In22": [6.65, 4.34, 0.46], "In24": [5.7, 7.22, 9.28], "In25": [9.85, 2.15, 0.27], "In26": [10.73, 1.25, 8.01], "In29": [1.68, -0.58, 1.74], "O30": [0.65, 1.64, 9.79], "O32": [7.65, 4.82, 8.01], "O33": [10.16, 5.32, 7.43], "O34": [3.71, 6.09, 4.19], "O35": [1.83, 3.44, 3.95], "O36": [2.02, 5.79, 7.26], "O37": [8.15, 2.99, 10.13], "O38": [5.04, 3.29, 3.46], "O39": [0.41, 6.34, 1.05], "O41": [0.2, 4.67, 9.79], "O42": [1.02, 6.98, 3.98], "O44": [1.71, 10.13, 4.19], "O45": [2.59, 6.79, 10.29], "O47": [5.86, 6.15, 1.82], "O48": [5.78, 2.59, 8.81], "O50": [3.54, 1.32, 5.7], "O52": [4.47, 8.7, 8.32], "O54": [5.03, 8.38, 10.87], "O55": [5.07, 6.09, 7.55], "O60": [8.92, 6.21, 2.73], "O61": [7.8, 8.49, 0.46], "O62": [2.96, 2.57, 0.57], "O63": [7.16, 0.92, 3.56], "O64": [8.96, 6.88, 5.5], "O66": [8.98, 2.15, 7.41], "O67": [7.65, 3.71, 2.33], "O68": [2.98, 10.81, 0.26], "O70": [5.57, 10.52, 1.53], "O71": [9.59, 3.92, 4.56], "O73": [5.75, 2.28, 0.94], "O75": [0.35, 7.98, 6.55], "O77": [10.39, 7.67, 9.43], "O78": [2.63, 3.77, 9.18], "O79": [3.33, 0.98, 8.58], "O80": [8.41, 5.73, 11.03], "O81": [0.64, 10.45, 6.91], "O82": [2.96, 5.04, 1.76], "O83": [3.36, 7.98, 6.09], "O84": [5.3, 5.36, 10.21], "O87": [10.99, 9.04, 1.0], "O88": [7.54, 8.94, 3.25], "O89": [2.81, 8.36, 2.22], "Zn91": [3.25, 3.08, 2.55], "Zn93": [7.44, 7.35, 1.97], "Zn94": [2.03, 5.39, 3.45], "Zn95": [7.04, 1.44, 10.59], "Zn96": [2.89, 8.08, 4.17], "Zn97": [5.98, 10.07, 3.37], "Zn100": [9.78, 3.61, 6.41], "Zn101": [10.72, 7.79, 2.64], "Zn102": [8.0, 1.05, 5.55], "Zn103": [3.52, 9.98, 9.53], "Zn104": [3.71, 5.84, 6.07], "Te105": [10.83, 6.41, 5.82]}}]}